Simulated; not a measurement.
{"formula": "ZnSc2GeO6", "space_group": "R3", "property": "effective masses", "method": {"name": "r²SCAN without spin–orbit coupling or phonons, as the bare bands' conductivity masses, averaged over each edge's carriers at 300 K", "program": "The DFT code and BoltzTraP2 26.3.1", "known_error": "In our tests against HSE06 with spin–orbit coupling, r²SCAN's mean masses were 8% off for the electrons of 12 semiconductors and 13% off for the holes of nine, which were mostly too light."}, "notes": ["A carrier's mass is the harmonic mean over directions.", "The distance to the next band is the least at one k-point, among the states within 0.1 eV of the edge.", "Coordinates of k are in the reciprocal axes of the conventional cell.", "The remaining notes are on the crystal's structure and ground state.", "The gap in r²SCAN is typically 20 to 30% too narrow, by our tests."], "structure": {"cell": {"a": 5.185, "c": 13.893}, "sites": [["Zn", "3a", 0, 0, 0], ["Sc", "3a", 0, 0, 0.2218], ["Sc", "3a", 0, 0, 0.729], ["Ge", "3a", 0, 0, 0.5212], ["O", "9b", 0.0349, 0.3376, 0.1233], ["O", "9b", 0.0447, 0.6617, 0.2818]], "relaxed_in": "r²SCAN", "starting_structure": "a calculated one from the Alexandria database"}, "values": {"electron_mass_mₑ": 0.54, "electron_masses_by_direction_mₑ": {"in the ab plane": 0.58, "along c": 0.47}, "electron_density_of_states_mass_mₑ": 0.52, "effective_density_of_conduction_states_at_300_K_per_cm3": 9.5e+18, "conduction_bottom_at": "Γ", "distance_to_the_next_conduction_band_eV": 1.33, "hole_mass_mₑ": 2.3, "hole_masses_by_direction_mₑ": {"in the ab plane": 2.4, "along c": 2.1}, "hole_density_of_states_mass_mₑ": 3.1, "effective_density_of_valence_states_at_300_K_per_cm3": 1.4e+20, "valence_top_at": "near k = (0, 0, 0.35)", "distance_to_the_next_valence_band_eV": 0.0}, "ground_state": {"method": "r²SCAN", "program": "dft", "energy_above_hull_meV_per_atom": 63, "magnetic_order": "none"}, "run_times": {"this_property": ["r²SCAN single point with band energies, 3 runs (10 atoms, 98 k-points): from 8 s (bands at 15 k-points) to 17 s (bands at 135 k-points) on 4 vCPUs (AMD EPYC), summing to 35 s.", "r²SCAN single point with band energies, 3 runs (10 atoms, 98 k-points): from 11 s (bands at 293 k-points) to 12 s (bands at 320 k-points) on 16 vCPUs (AMD EPYC), summing to 35 s.", "BoltzTraP2, band interpolation and Boltzmann transport (10 atoms, 4 bands, 497 irreducible k-points): 47 s on 4 vCPUs (AMD EPYC).", "Together these used 15 vCPU-minutes."]}}